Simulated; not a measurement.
{"formula": "BaNbO(IO3)5", "space_group": "Cc", "property": "electric field gradients and quadrupole couplings", "method": {"name": "r²SCAN", "program": "dft", "known_error": "In our tests on 74 crystals, 83 quadrupole couplings of various elements lay typically 10% from the measured ones, and within 25% four times in five, though small ones can be far off."}, "notes": ["The gradients are for atoms at rest. Vzz is the tensor's principal value of largest size. A coupling is the size of eQVzz/h, for the isotope's tabulated quadrupole moment Q (Stone, IAEA, INDC(NDS)-0833, 2021). A site's number counts its element's sites in the structure's order.", "Spin–orbit coupling is left out, which can move the gradients at and beside I. In our tests it moved some heavy elements' by next to nothing, and Bi's in Bi₂Se₃ by over half.", "The remaining notes are on the crystal's structure and ground state.", "In a wide-gap oxide of Ti, V, Nb, Ta, Mo or W, the gap in r²SCAN is typically 0 to 15% below the measured edge of absorption, by our tests."], "caution": "Some of these results are doubtful; see the notes after them.", "values": {"sites": {"Ba": {"Vzz_1e21_V_per_m2": -8.7, "asymmetry": 0.99, "isotope": "137Ba", "quadrupole_coupling_size_MHz": 49.7, "highest_NQR_line_MHz": 28.6}, "Nb": {"Vzz_1e21_V_per_m2": -1.3, "asymmetry": 0.83, "isotope": "93Nb", "quadrupole_coupling_size_MHz": 10.0, "highest_NQR_line_MHz": 1.57}, "I1": {"Vzz_1e21_V_per_m2": -55.6, "asymmetry": 0.33, "Vzz_axis": "at 51° to its shortest bond (to O)", "isotope": "127I", "quadrupole_coupling_size_MHz": 926, "highest_NQR_line_MHz": 272}, "I2": {"Vzz_1e21_V_per_m2": -55.6, "asymmetry": 0.41, "Vzz_axis": "at 56° to its shortest bond (to O)", "isotope": "127I", "quadrupole_coupling_size_MHz": 924, "highest_NQR_line_MHz": 269}, "I3": {"Vzz_1e21_V_per_m2": -60.0, "asymmetry": 0.54, "Vzz_axis": "at 52° to its shortest bond (to O)", "isotope": "127I", "quadrupole_coupling_size_MHz": 998, "highest_NQR_line_MHz": 285}, "I4": {"Vzz_1e21_V_per_m2": -56.2, "asymmetry": 0.23, "Vzz_axis": "at 56° to its shortest bond (to O)", "isotope": "127I", "quadrupole_coupling_size_MHz": 936, "highest_NQR_line_MHz": 278}, "I5": {"Vzz_1e21_V_per_m2": -59.0, "asymmetry": 0.51, "Vzz_axis": "at 50° to its shortest bond (to O)", "isotope": "127I", "quadrupole_coupling_size_MHz": 982, "highest_NQR_line_MHz": 282}, "O1": {"Vzz_1e21_V_per_m2": 15.4, "asymmetry": 0.25, "isotope": "17O", "quadrupole_coupling_size_MHz": 9.51, "highest_NQR_line_MHz": 2.82}, "O2": {"Vzz_1e21_V_per_m2": 12.5, "asymmetry": 0.28, "isotope": "17O", "quadrupole_coupling_size_MHz": 7.73, "highest_NQR_line_MHz": 2.28}, "O3": {"Vzz_1e21_V_per_m2": 12.5, "asymmetry": 0.14, "isotope": "17O", "quadrupole_coupling_size_MHz": 7.71, "highest_NQR_line_MHz": 2.3}, "O4": {"Vzz_1e21_V_per_m2": 14.9, "asymmetry": 0.12, "isotope": "17O", "quadrupole_coupling_size_MHz": 9.22, "highest_NQR_line_MHz": 2.76}, "O5": {"Vzz_1e21_V_per_m2": -3.0, "asymmetry": 0.03, "isotope": "17O", "quadrupole_coupling_size_MHz": 1.85, "highest_NQR_line_MHz": 0.556}, "O6": {"Vzz_1e21_V_per_m2": 13.2, "asymmetry": 0.18, "isotope": "17O", "quadrupole_coupling_size_MHz": 8.16, "highest_NQR_line_MHz": 2.43}, "O7": {"Vzz_1e21_V_per_m2": 14.8, "asymmetry": 0.17, "isotope": "17O", "quadrupole_coupling_size_MHz": 9.14, "highest_NQR_line_MHz": 2.73}, "O8": {"Vzz_1e21_V_per_m2": 14.2, "asymmetry": 0.13, "isotope": "17O", "quadrupole_coupling_size_MHz": 8.81, "highest_NQR_line_MHz": 2.63}, "O9": {"Vzz_1e21_V_per_m2": 15.2, "asymmetry": 0.15, "isotope": "17O", "quadrupole_coupling_size_MHz": 9.39, "highest_NQR_line_MHz": 2.8}, "O10": {"Vzz_1e21_V_per_m2": 12.2, "asymmetry": 0.28, "isotope": "17O", "quadrupole_coupling_size_MHz": 7.56, "highest_NQR_line_MHz": 2.24}, "O11": {"Vzz_1e21_V_per_m2": 12.7, "asymmetry": 0.39, "isotope": "17O", "quadrupole_coupling_size_MHz": 7.86, "highest_NQR_line_MHz": 2.29}, "O12": {"Vzz_1e21_V_per_m2": 15.3, "asymmetry": 0.36, "isotope": "17O", "quadrupole_coupling_size_MHz": 9.45, "highest_NQR_line_MHz": 2.77}, "O13": {"Vzz_1e21_V_per_m2": 14.8, "asymmetry": 0.03, "isotope": "17O", "quadrupole_coupling_size_MHz": 9.19, "highest_NQR_line_MHz": 2.76}, "O14": {"Vzz_1e21_V_per_m2": 14.5, "asymmetry": 0.16, "isotope": "17O", "quadrupole_coupling_size_MHz": 8.99, "highest_NQR_line_MHz": 2.68}, "O15": {"Vzz_1e21_V_per_m2": 15.4, "asymmetry": 0.3, "isotope": "17O", "quadrupole_coupling_size_MHz": 9.53, "highest_NQR_line_MHz": 2.81}, "O16": {"Vzz_1e21_V_per_m2": 14.8, "asymmetry": 0.08, "isotope": "17O", "quadrupole_coupling_size_MHz": 9.15, "highest_NQR_line_MHz": 2.74}}}, "structure": {"cell": {"a": 14.063, "b": 7.515, "c": 14.913, "beta": 112.68}, "sites": [["Ba", "4a", -0.0006, 0.1449, -0.0001], ["Nb", "4a", 0.188, 0.472, 0.9095], ["I", "4a", 0.0381, 0.3279, 0.6674], ["I", "4a", 0.0526, 0.1569, 0.2804], ["I", "4a", 0.2553, 0.1524, 0.5734], ["I", "4a", 0.2953, 0.2955, 0.2255], ["I", "4a", 0.3488, 0.1269, 0.8843], ["O", "4a", 0.0244, 0.0926, 0.6449], ["O", "4a", 0.0656, 0.366, 0.3544], ["O", "4a", 0.1107, 0.2981, 0.8011], ["O", "4a", 0.1239, 0.1116, 0.4966], ["O", "4a", 0.1543, 0.3639, 0.9959], ["O", "4a", 0.2039, 0.3872, 0.2748], ["O", "4a", 0.214, 0.1074, 0.1671], ["O", "4a", 0.2368, 0.2898, 0.664], ["O", "4a", 0.2481, 0.0201, 0.9083], ["O", "4a", 0.2773, 0.3371, 0.4945], ["O", "4a", 0.325, 0.3568, 0.9242], ["O", "4a", 0.3789, 0.1885, 0.3373], ["O", "4a", 0.412, 0.1331, 0.1678], ["O", "4a", 0.453, 0.4401, 0.8123], ["O", "4a", 0.4576, 0.0668, 0.9925], ["O", "4a", 0.4788, 0.2376, 0.6659]], "relaxed_in": "r²SCAN", "starting_structure": "a measured one from the Crystallography Open Database"}, "ground_state": {"method": "r²SCAN", "program": "dft", "energy_above_hull_meV_per_atom": 0, "magnetic_order": "none"}, "notes_on_the_results": {"notes": ["By Löwdin's projections, I3's p orbital along the axis of Vzz holds 1.14 electrons, and the two across it 0.83 each on average; I4's p orbital along the axis of Vzz holds 1.16 electrons, and the two across it 0.83 each on average; I5's p orbital along the axis of Vzz holds 1.16 electrons, and the two across it 0.84 each on average. These counts move charge from anions to cations, so they compare only between sites with like neighbours, and to about 0.03 electron. In our tests such counts followed large changes of a gradient, but not always those of about 10%.", "Where the asymmetry is near 1, Vzz's sign and axis say little."]}, "run_times": {"this_property": ["r²SCAN single point with electric field gradients (46 atoms, 64 k-points): 45 s on 16 vCPUs (AMD EPYC).", "r²SCAN single point (46 atoms, 64 k-points): 82 s on 16 vCPUs (AMD EPYC).", "Together these used 34 vCPU-minutes."]}}